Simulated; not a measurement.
{"formula": "YZn12", "space_group": "I4/mmm", "property": "shifts of the vibrations at Γ with pressure", "method": {"name": "harmonic modes at Γ, from force constants by perturbation theory in r²SCAN, in cells with 2% less and more volume, with the shape and atoms relaxed", "program": "The DFT code, with our own scripts for the modes and their slopes", "known_error": "In our only test on a metal, Sb, the slope was nearly twice the measured one, while in 14 insulators without moments, half of 62 measured slopes, all under 10 cm⁻¹ per GPa, were met within 0.4."}, "notes": ["A Grüneisen parameter is −d ln ν/d ln V, and a slope is that times the frequency over the bulk modulus, both at zero pressure and 0 K.", "In our tests, two codes' Grüneisen parameters differed by up to 0.15 for lines above 170 cm⁻¹, and mostly by up to 0.4 for those from 90 to 150, and none under 90 was compared. For a line near 90 cm⁻¹ that pressure softens fast, they were −5.9 and −4.4.", "In our tests on 20 non-magnetic metals in r²SCAN, 1.5 times the k-points along each axis changed the highest line's Grüneisen parameter by 3% or less in 18, and by 10 and 14% in the other two.", "The k-points can move a metal's low modes far: in our tests a denser mesh raised one by half in one metal, and made a large imaginary one real in another."], "caution": "Some of these results are doubtful; see the notes after them.", "structure": {"cell": {"a": 8.755, "c": 5.123}, "sites": [["Y", "2a", 0, 0, 0], ["Zn", "8f", 0.25, 0.25, 0.25], ["Zn", "8i", 0.3548, 0, 0], ["Zn", "8j", 0.2817, 0.5, 0]], "relaxed_in": "r²SCAN", "starting_structure": "a measured one from the Crystallography Open Database"}, "values": {"highest_mode_slope_cm-1_per_GPa": 5.4, "highest_mode_gruneisen_parameter": 1.93, "least_gruneisen_parameter_of_modes_from_50_cm-1": 1.6, "modes": [{"frequency_cm-1": 64, "symmetry": "B2u", "allowed_in": "neither Raman nor infrared", "gruneisen_parameter": 4.2, "slope_cm-1_per_GPa": 2.9, "kinetic_energy_and_motion": "Zn 100%"}, {"frequency_cm-1": 74, "symmetry": "A2u", "allowed_in": "infrared", "gruneisen_parameter": 2.0, "slope_cm-1_per_GPa": 1.6, "kinetic_energy_and_motion": "Zn 95%"}, {"frequency_cm-1": 74, "symmetry": "Eg", "allowed_in": "Raman", "gruneisen_parameter": 2.8, "slope_cm-1_per_GPa": 2.2, "kinetic_energy_and_motion": "Zn 100%"}, {"frequency_cm-1": 79, "symmetry": "B1u", "allowed_in": "neither Raman nor infrared", "gruneisen_parameter": 2.3, "slope_cm-1_per_GPa": 2.0, "kinetic_energy_and_motion": "Zn 100%"}, {"frequency_cm-1": 90, "symmetry": "B1g", "allowed_in": "Raman", "gruneisen_parameter": 1.6, "slope_cm-1_per_GPa": 1.5, "kinetic_energy_and_motion": "Zn 100%"}, {"frequency_cm-1": 97, "symmetry": "Eu", "allowed_in": "infrared", "gruneisen_parameter": 2.5, "slope_cm-1_per_GPa": 2.6, "kinetic_energy_and_motion": "Zn 99%"}, {"frequency_cm-1": 101, "symmetry": "Eu", "allowed_in": "infrared", "gruneisen_parameter": 1.7, "slope_cm-1_per_GPa": 1.8, "kinetic_energy_and_motion": "Zn 97%"}, {"frequency_cm-1": 103, "symmetry": "A2u", "allowed_in": "infrared", "gruneisen_parameter": 2.6, "slope_cm-1_per_GPa": 2.8, "kinetic_energy_and_motion": "Zn 94%"}, {"frequency_cm-1": 106, "symmetry": "B2u", "allowed_in": "neither Raman nor infrared", "gruneisen_parameter": 1.9, "slope_cm-1_per_GPa": 2.1, "kinetic_energy_and_motion": "Zn 100%"}, {"frequency_cm-1": 130, "symmetry": "Eu", "allowed_in": "infrared", "gruneisen_parameter": 2.0, "slope_cm-1_per_GPa": 2.8, "kinetic_energy_and_motion": "Zn 93%"}, {"frequency_cm-1": 132, "symmetry": "A1u", "allowed_in": "neither Raman nor infrared", "gruneisen_parameter": 2.2, "slope_cm-1_per_GPa": 3.1, "kinetic_energy_and_motion": "Zn 100%"}, {"frequency_cm-1": 133, "symmetry": "A1g", "allowed_in": "Raman", "gruneisen_parameter": 2.2, "slope_cm-1_per_GPa": 3.1, "kinetic_energy_and_motion": "Zn 100%"}, {"frequency_cm-1": 136, "symmetry": "A2g", "allowed_in": "neither Raman nor infrared", "gruneisen_parameter": 2.0, "slope_cm-1_per_GPa": 2.8, "kinetic_energy_and_motion": "Zn 100%"}, {"frequency_cm-1": 140, "symmetry": "B2g", "allowed_in": "Raman", "gruneisen_parameter": 2.0, "slope_cm-1_per_GPa": 2.9, "kinetic_energy_and_motion": "Zn 100%"}, {"frequency_cm-1": 141, "symmetry": "Eg", "allowed_in": "Raman", "gruneisen_parameter": 2.2, "slope_cm-1_per_GPa": 3.3, "kinetic_energy_and_motion": "Zn 100%"}, {"frequency_cm-1": 150, "symmetry": "A2u", "allowed_in": "infrared", "gruneisen_parameter": 2.1, "slope_cm-1_per_GPa": 3.3, "kinetic_energy_and_motion": "Y 76%, Zn 24%"}, {"frequency_cm-1": 155, "symmetry": "Eu", "allowed_in": "infrared", "gruneisen_parameter": 1.9, "slope_cm-1_per_GPa": 3.1, "kinetic_energy_and_motion": "Zn 53%, Y 47%"}, {"frequency_cm-1": 157, "symmetry": "B1u", "allowed_in": "neither Raman nor infrared", "gruneisen_parameter": 1.9, "slope_cm-1_per_GPa": 3.2, "kinetic_energy_and_motion": "Zn 100%"}, {"frequency_cm-1": 170, "symmetry": "A2g", "allowed_in": "neither Raman nor infrared", "gruneisen_parameter": 1.86, "slope_cm-1_per_GPa": 3.4, "kinetic_energy_and_motion": "Zn 100%"}, {"frequency_cm-1": 171, "symmetry": "Eu", "allowed_in": "infrared", "gruneisen_parameter": 2.04, "slope_cm-1_per_GPa": 3.7, "kinetic_energy_and_motion": "Zn 68%, Y 32%"}, {"frequency_cm-1": 178, "symmetry": "B1g", "allowed_in": "Raman", "gruneisen_parameter": 1.76, "slope_cm-1_per_GPa": 3.3, "kinetic_energy_and_motion": "Zn 100%"}, {"frequency_cm-1": 181, "symmetry": "A1g", "allowed_in": "Raman", "gruneisen_parameter": 1.7, "slope_cm-1_per_GPa": 3.3, "kinetic_energy_and_motion": "Zn 100%"}, {"frequency_cm-1": 190, "symmetry": "B2u", "allowed_in": "neither Raman nor infrared", "gruneisen_parameter": 1.99, "slope_cm-1_per_GPa": 4.0, "kinetic_energy_and_motion": "Zn 100%"}, {"frequency_cm-1": 204, "symmetry": "A2u", "allowed_in": "infrared", "gruneisen_parameter": 1.92, "slope_cm-1_per_GPa": 4.2, "kinetic_energy_and_motion": "Zn 97%"}, {"frequency_cm-1": 210, "symmetry": "B2g", "allowed_in": "Raman", "gruneisen_parameter": 1.85, "slope_cm-1_per_GPa": 4.1, "kinetic_energy_and_motion": "Zn 100%"}, {"frequency_cm-1": 213, "symmetry": "Eu", "allowed_in": "infrared", "gruneisen_parameter": 2.05, "slope_cm-1_per_GPa": 4.7, "kinetic_energy_and_motion": "Zn 100%"}, {"frequency_cm-1": 264, "symmetry": "Eu", "allowed_in": "infrared", "gruneisen_parameter": 1.93, "slope_cm-1_per_GPa": 5.4, "kinetic_energy_and_motion": "Zn 100%"}], "bulk_modulus_GPa": 94, "percent_change_of_axes_for_1_percent_of_volume": {"a": 0.3, "c": 0.4}}, "ground_state": {"method": "r²SCAN", "program": "dft", "energy_above_hull_meV_per_atom": 0, "magnetic_order": "none"}, "notes_on_the_results": {"notes": ["If it's really a metal, free electrons largely hide the infrared lines.", "A separate calculation of its harmonic spectrum, by frozen waves, found no imaginary mode at its own wavevectors."]}, "run_times": {"this_property": ["r²SCAN relaxation in a fixed cell, 7 runs (13 atoms, 500 k-points): from 10 s (1 step) to 15 s (3 steps) on 16 vCPUs (AMD EPYC), summing to 86 s.", "r²SCAN DFPT Γ-point phonons with their ground state, 3 runs (13 atoms, 500 k-points): 18 to 22 min each on 16 vCPUs (AMD EPYC), summing to 60 min.", "Together these used 17 vCPU-hours."]}}